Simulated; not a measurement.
{"formula": "SrIrGe", "space_group": "P-6m2", "property": "orbital make-up of the electronic states", "method": {"name": "r²SCAN, with Löwdin's projections of the states", "program": "our DFT code", "known_error": "In our tests on 61 crystals, our DFT code and VASP agreed within 0.05 eV on a centre and 1 point on a share nine times in ten, but another choice of orbitals often changes a share by 10 to 60% of itself, and typically moves a centre by 0.1 eV, or by 0.3 for an early metal's d and 0.7 for a metal's p."}, "notes": ["Our DFT code projects the states on free atoms' orbitals, made orthogonal by Löwdin's method, and our own script averages over energy, so counts and shares are approximate.", "A shell's centre is the mean energy of the middle 80% of its filled states, over all its element's atoms, and its marks are the means around their 10% and 90% points. Its count includes its share of the bonds, so a formally empty shell has one too.", "Energies are from the Fermi level, and states are counted down to −12 eV, or −17 for Ge 4s and Ge 4p. A shell may have gaps between its marks, so its centre is a mean and needn't be a level. Weight in a distant band can pull a mark far out, and the centre too.", "Densities of states are of both spins, and are converged to about 5%, except beside narrow peaks and in dips. Those at the Fermi level are averaged over about 0.1 eV, so beside a steep edge they take in its tail.", "The rest of the states lies in shells that aren't named, such as most elements' outer s, or in no orbital, as between the atoms. Most metals' empty p shells aren't projected on, so their neighbours' counts and shares take in part of that weight.", "The empty d shell of Sr is projected on for the shares, and not for the counts.", "The d shell of Sr is wide enough to take in part of the neighbours' states, so its weight at the Fermi level can be too high.", "These states are calculated without spin–orbit coupling, which would split Ir 5d."], "caution": "The crystal's structure or ground state is in some doubt; see the notes after the results.", "structure": {"cell": {"a": 4.174, "c": 4.718}, "sites": [["Sr", "1a", 0, 0, 0], ["Ir", "1d", "1/3", "2/3", 0.5], ["Ge", "1f", "2/3", "1/3", 0.5]], "relaxed_in": "r²SCAN", "starting_structure": "a calculated one from the Alexandria database"}, "values": {"filled_shells": {"Ir 5d": {"electrons_per_atom": 8.3, "centre_eV": -2.55, "lower_mark_eV": -4.3, "upper_mark_eV": -1.2}, "Ge 4s": {"electrons_per_atom": 1.6, "centre_eV": -9.15, "lower_mark_eV": -10.0, "upper_mark_eV": -4.7}, "Ge 4p": {"electrons_per_atom": 3.1, "centre_eV": -3.34, "lower_mark_eV": -4.8, "upper_mark_eV": -0.6}}, "states_at_the_fermi_level_per_eV_per_atom": 0.62, "mean_states_per_eV_per_atom_in_ranges_from_the_fermi_level": {"−1.5 to 0 eV": 0.44, "−0.3 to 0 eV": 0.62, "0 to 0.3 eV": 0.72, "0 to 1.5 eV": 0.6}, "shares_at_the_fermi_level_percent": {"Ir 5d": 36, "Ge 4p": 32, "Sr 4d": 18, "Ge 4s": 3, "the rest": 10}, "states_at_the_fermi_level_per_eV_per_atom_of_its_element": {"Sr 4d": 0.34, "Ir 5d": 0.68, "Ge 4s": 0.062, "Ge 4p": 0.59}}, "ground_state": {"method": "r²SCAN", "program": "our DFT code", "energy_above_hull_meV_per_atom": 62, "magnetic_order": "none"}, "notes_on_the_results": {"notes": ["Within 1.5 eV of the Fermi level the density of states, per eV and atom and averaged over about 0.1 eV, is highest (0.76) at +0.25 eV. Within 1.5 eV of the Fermi level it is lowest (0.30) at −1.30 eV.", "The remaining notes are on the crystal's structure and ground state.", "Another structure of this formula, one from Alexandria in space group P4/nmm, lies 50 meV per atom below the crystal."]}, "run_times": {"this_property": ["Our DFT code, r²SCAN single point with density of states, 2 runs (3 atoms, 800 k-points, 4,536-point k-mesh for the density of states): 37 to 44 s each on 4 vCPUs (Intel Xeon).", "Of these, the runs added for the analysis of the shells (methods run: r²SCAN) used 2.5 vCPU-minutes.", "Of these, the runs added for the analysis of the Fermi level (methods run: r²SCAN) used 2.9 vCPU-minutes.", "A calculation may also rest on runs that weren't added for it."]}}